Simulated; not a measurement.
{"formula": "Sc2MgAu", "space_group": "P4/mmm", "property": "relaxed structure and formation energy", "method": {"name": "r²SCAN", "program": "our DFT code", "known_error": "On alloys and other crystals with few anions or none in our tests, it missed measured formation enthalpies by 0.05 eV per atom and volumes by 1.5% on average. Its competing phases and elements may have used any of our builds. Put on one zero, their energies agreed within 0.13 meV per atom in nine of ten, but about one magnetic run in fifty ended in another state."}, "notes": ["A learned potential took the relaxation's first steps, and DFT finished it. No distortion of lower symmetry was looked for, except any that an order of spins or orbitals brings, so the crystal may be unstable against one.", "The values with spin–orbit coupling rest on a further run, with no atom moved. All the others leave it out. In our tests on six compounds, our DFT code and VASP differed by 0.01 eV per atom on average in the coupling's effect on the formation energy.", "The hull is built from a list of measured and predicted phases of these elements, in the same method. Most of those were relaxed by a learned potential and then loosely by DFT, which in a few left the potential's cell as it was.", "In our tests the cohesive energies of 22 transition metals missed by 0.4 eV per atom on average, and a compound carries its elements' errors in proportion.", "The states at the Fermi level are averaged over about 0.1 eV.", "The formation energy is relative to hcp Sc (ferromagnetic in r²SCAN, unlike the real metal; the moments lower that metal by about 40 meV per Sc atom), hcp Mg and fcc Au."], "structure": {"cell": {"a": 3.502, "c": 6.828}, "sites": [["Sc", "2g", 0, 0, 0.2679], ["Mg", "1c", 0.5, 0.5, 0], ["Au", "1d", 0.5, 0.5, 0.5]], "relaxed_in": "r²SCAN", "before_relaxation": {"source": "a calculated one from the Alexandria database", "space_group": "P4/mmm", "cell": {"a": 3.522, "c": 6.774}, "sites": [["Sc", "2g", 0, 0, 0.2632], ["Mg", "1c", 0.5, 0.5, 0], ["Au", "1d", 0.5, 0.5, 0.5]]}}, "values": {"formation_energy_eV_per_atom": -0.463, "energy_above_hull_meV_per_atom": 73, "cohesive_energy_eV_per_atom": 3.76, "band_gap_eV": 0.0, "states_at_fermi_level_per_eV_per_atom": 0.77, "unenhanced_sommerfeld_coefficient_mJ_per_K2_per_mol_of_atoms": 1.8, "density_g_per_cm3": 6.17, "volume_Å3_per_atom": 20.93, "magnetic_order": "none", "formation_energy_with_spin_orbit_eV_per_atom": -0.483, "band_gap_with_spin_orbit_eV": 0.0, "states_at_fermi_level_with_spin_orbit_per_eV_per_atom": 0.76, "dimensions_of_bonding": 3, "is_polar": false, "nearest_neighbours_Å": {"Sc–Au": 2.94, "Sc–Mg": 3.08}, "neighbours": {"Sc": "4 Au at 2.94 Å, 4 Mg at 3.08 Å and 6 Sc (1 at 3.17, 4 at 3.50 and 1 at 3.66 Å)", "Mg": "8 Sc at 3.08 Å, 2 Au at 3.41 Å and 4 Mg at 3.50 Å", "Au": "8 Sc at 2.94 Å and 2 Mg at 3.41 Å"}, "shortest_distances_of_other_pairs_Å": {"Au–Au": 3.5}, "lowest_mixture_of_other_formulas": [{"formula": "Sc2Au", "space_group": "Pnma", "share_of_atoms": 0.75, "formation_energy_eV_per_atom": -0.715, "structure_is_from": "the Materials Project"}, {"formula": "Mg", "share_of_atoms": 0.25}], "energy_above_that_mixture_meV_per_atom": 73}, "notes_on_the_results": {"notes": ["Another structure of this formula, one built by analogy with a form of Sc₂AuZn, in space group Fm-3m, lies 30 meV per atom above the crystal.", "No lower state came from starting with parallel or opposed spins."]}, "run_times": {"relaxation_and_ground_state": ["The learned potential PET-MAD, first guess at the structure, which DFT may not use (4 atoms): 12 s on 4 vCPUs (AMD EPYC).", "Our DFT code, r²SCAN single point, 11 runs: from 5 s (4 atoms, 384 k-points, light settings) to 19 s (8 atoms, 196 k-points, spin-polarised, light settings) on 4 vCPUs (Intel Xeon), summing to 1.9 min.", "Our DFT code, r²SCAN relaxation (4 atoms, 432 k-points, 5 steps): 13 s on 4 vCPUs (Intel Xeon).", "Our DFT code, r²SCAN relaxation (4 atoms, 2,560 k-points, 5 steps): 12 s on 16 vCPUs (Intel Xeon).", "Our DFT code, r²SCAN single point with band energies (4 atoms, 512 k-points, bands at 242 k-points): 10 s on 4 vCPUs (Intel Xeon).", "Our DFT code, r²SCAN single point with density of states (4 atoms, 1,728 k-points): 15 s on 4 vCPUs (Intel Xeon).", "Our DFT code, r²SCAN+SOC single point with density of states (4 atoms, 1,728 k-points): 9 s on 16 vCPUs (AMD EPYC).", "Together these used 17 vCPU-minutes."]}}